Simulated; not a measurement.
{"title": "Cl₂ breaking the Si–O back bond of (*O)₂SiF₂, on amorphous SiO₂ with 4.1 OH per nm² (after 1 HF), at site 1", "sort": "cleavage of a back bond", "process": "chemical etching, by neutral molecules or atoms in a vacuum, with no ions, light or solvent", "equation": "(*O)₂SiF₂ + Cl₂(g) → (*O)SiClF₂ + *OCl", "notation": "A star marks an atom that is bound to the rest of the solid, a dot a dangling bond, and (g) one molecule or atom in the gas.", "surface": "amorphous SiO₂ with 4.1 OH per nm². On the reacting Si atom, F took the place of OH. The surface had already been through (*O)₃SiF + HF(g) → (*O)₂SiF₂ + *OH. Each earlier step gave the lowest such product that a search found, whatever its barrier. The values are those of this slab's site 1 alone, and a glass's other sites can differ widely, even with the same formula.", "molecules": ["Cl₂, chlorine"], "series": [{"series": "A molecule breaks one of a surface atom's bonds (the proton's relay: none; the surface: amorphous SiO₂ with 4.1 OH per nm²; the site: 1; the bond: to *O (a back bond); the atom's end groups: F₂; the atom's bonds to the solid: 2; the earlier steps: 1 × HF)", "what_changes": "the etchant", "here": "Cl₂"}, {"series": "A molecule breaks one of a surface atom's bonds (the etchant: Cl₂; the proton's relay: none; the atom's end groups: F₂; the atom's bonds to the solid: 2; the earlier steps: 1 × HF; the kind of bond: one to the solid)", "what_changes": "the surface and its site", "here": "amorphous SiO₂ with 4.1 OH per nm²; site 1; (*O)₂SiF₂; bond to *O (a back bond)"}, {"series": "A molecule breaks one of a surface atom's bonds (the etchant: Cl₂; the proton's relay: none; the surface: amorphous SiO₂ with 4.1 OH per nm²; the site: 1; the atom's end groups at first: F; the kind of bond: one to the solid; the earlier steps' gas: HF)", "what_changes": "the number of earlier steps on that atom", "here": "1, (*O)₂SiF₂, bond to *O (a back bond)"}], "method": {"slab": "The slab was cut from a glass that the learned potential PET-MAD-S 1.6 quenched from the melt, and that r²SCAN+rVV10 relaxed to zero stress. Its lower part is held, and the cut bonds there are capped with H or OH. That potential chose which silanols to condense, and annealed the top, and r²SCAN+rVV10 then chose among several forms. For this record DFT relaxed all but the 34 held atoms of the slab's 102 (Si₂₉H₁₂O₅₉F₂), in a periodic cell of 12.05 by 12.04 Å at 91° (1.45 nm²) that is 25 Å high. The cell's sides and the held atoms' places were set beforehand, with our DFT code, another plane-wave PAW code.", "dft": "Plane-wave PAW DFT in VASP 6.6.1, with a cutoff of 500 eV, the Γ point alone, Gaussian smearing of 0.01 eV and a dipole correction. Each gas is one molecule in a box, at the same cutoff. The PAW datasets are VASP's Cl_h, F_GW_new, H_GW, O_GW_new and Si, whose projectors are applied in real space on slabs. Structures were converged on r²SCAN+rVV10's own forces, to 0.03 eV/Å unless a doubt says otherwise, by our optimiser, in which a learned potential only chooses the next point. Each energy is then a single point from a fresh start, with its total moment held at a whole number. Where a closed shell on a slab had orbitals that polarise easily, or a narrow gap, a start with opposed moments was tried too, and a triplet if that won, if the gap was narrow or, in r²SCAN+rVV10, if one atom had filled and empty levels close together. A molecule with a small gap was tried at other total moments. Other methods began from r²SCAN+rVV10's moments, and on a slab kept an open shell's total. The lowest state is given, and that search can miss a lower one. The values in HSE06-D3(BJ), rev-vdW-DF2 and RPBE are such single points on r²SCAN+rVV10's structures, and not those methods' own minima or saddles. RPBE has no dispersion term, so can put a state that dispersion binds, as it does a large adsorbed molecule, far too high. Short launches in RPBE start each run, seed its spins, and print the charges of r²SCAN+rVV10's orbitals, which they then hold still. Their energies and forces, of which VASP can warn, aren't used. HSE06's exact exchange is on VASP's coarser grid (PRECFOCK = Fast), which by an estimate puts about 1% of such cases off by 0.02 to 0.05 eV, or over 10% of a small value.", "search": "Paths were searched with the potential PET-MAD (PET-MAD-S 1.6, learned from r²SCAN without spin), with D3(BJ) added. From 2 choices of reacting atoms it relaxed 161 poses with the bonds half made, tried to climb from 11 of them to saddles, and drove the bonds from 16 other starts, and found 14 paths, repeats included. 8 of the lowest paths were then tried in DFT. The record gives one that runs downhill from the gas if there is one, and otherwise the lowest, preferring those without side reactions. Each saddle has a negative curvature in DFT, and was followed down on both sides. A lower path, or another reaction altogether, may exist. Any barrier between the gas and the path's start wasn't searched for in DFT. Beside those counts, a second search from 27 new starts, with another learned potential, offered DFT two further paths. The path that is given came from it. Paths that begin after some other reaction were refused. The lowest product was also sought by a second search, from new starts.", "clusters": "A value “on a cluster” is the slab's in HSE06-D3(BJ), plus the named method's less HSE06-D3(BJ)'s on H4Cl2F2O2Si2, which is cut from each structure around the reacting atoms, with H on its 4 cut bonds. A gas is its own cluster. Those runs are PySCF's, all-electron and scalar-relativistic (X2C), with density fitting and no counterpoise correction. The functionals are in x2c-TZVPPall with added diffuse functions, and the VV10 and rVV10 terms are evaluated on densities that were converged without them. CCSD(T) is on restricted Hartree–Fock orbitals in x2c-TZVPPall, with a frozen core, and without the empty natural orbitals that MP2 and HSE06 hardly fill. MP2 adds those orbitals and the step to x2c-QZVPPall with diffuse functions, without extrapolating. Whatever the cluster leaves out, such as most of a molecule's binding by dispersion, stays the hybrid's. As a test of the cut, the change from r²SCAN+rVV10 to HSE06-D3(BJ) in the barrier differs by 0.02 eV between cluster and slab, or 1% of that value. In six steps of deposition, ωB97M-V's values on a cluster lay a mean 0.07 eV (6%) from its values on the whole slab in our DFT code, mostly binding more, and 0.19 eV (25%) for one adsorption.", "zero_point_terms": "They are harmonic, from the vibrations of 8 atoms at and around the reacting bonds, with all the others held. DFT's are from central differences of 0.03 Å, which soften the turning of an X–H, so that a free H₂'s or HF's reads up to about 200i cm⁻¹. "}, "known_errors": ["Where 17 saddles from the same search were set against experiments, mostly for small molecules on silicon and metals, r²SCAN+rVV10's energy from the gas was off by 0.38 eV on average (70% of their mean size), and too low in 16. Against seven measured activation energies of eliminations from silanes, halodisilanes and germanes in the gas, r²SCAN+rVV10 with zero-point terms was off by 0.18 eV on average (8%), and missed our mark on the changes between like reactions (0.28 eV off, or about 100% of their mean size). On those molecules ωB97M-V (7%) and CCSD(T) (5%) met our marks. The highest step of one atom's removal didn't predict the measured activation energies of eight whole etches of Si and SiO₂, and missed our mark. Three of those, all by halogens or their atoms, had a stage for which no path to a stable product was found, and the other five were off by 0.8 eV on average (about 80%). These checks, and any counts of repeated searches, are from calculations in our DFT code, another code. The quickest 26 of 28 steps that were searched afresh in both codes had the same sort of outcome, though in one a search found only a part of the path. Their r²SCAN+rVV10 barriers and other energies differed by a mean 0.018 eV (under 2%), and by at most 0.05 eV but for two reaction energies (0.13 and 0.28 eV), whose searches probably found different products. The other 2 weren't compared.", "In a random 44 steps with a whole barrier, a harder search from another seed moved that by a mean 0.04 eV (3%), and lowered no highest saddle by over 0.05 eV, but in two it found only a barrier 0.3 or 0.5 eV (5 or 48%) higher. Of eight with a partial or stray path, it lowered one by 1.05 eV (75% of those barriers' mean). Of 11 with no barrier, it gave a saddle in one. ", "Energies are electronic ones, extrapolated to no smearing, with no zero-point, thermal or entropy terms and no spin–orbit coupling. They hold for this slab and coverage, and the slab's size wasn't varied for this case.", "A surface that earlier steps prepared may not be in its lowest form. "], "doubts": ["In this step both of the molecule's halves form new bonds. A step in which one atom is taken and the rest escapes as a radical wasn't searched, and may be easier.", "This is one patch of 1.5 nm² of one glass, whose sites differ from each other and from other patches'. It has strained small rings, and hollows about 5 Å deep.", "Some of these results are doubtful; see the notes after them."], "reacting_bonds": {"mechanism_searched": "The reacting Si atom gains Cl, and the O atom from which it parts gains Cl.", "site_and_mechanism": "directly", "bonds_to_form": ["Si74–Cl103", "O78–Cl104"], "bonds_to_break": ["Cl103–Cl104", "Si74–O78"]}, "outcome": "Two saddles were found on the path.", "values": [{"quantity": "barrier", "definition": "The energy of saddle 2 less that of the adsorbed complex. It's the path's largest rise from a minimum to a later saddle. The path itself starts 0.14 eV above the latter, and no barrier between those two was calculated.", "eV": {"r²SCAN+rVV10": 3.13, "CCSD(T) on a cluster": 3.58, "HSE06-D3(BJ)": 3.38, "rev-vdW-DF2": 3.08, "RPBE": 3.48, "ωB97M-V on a cluster": 3.41}, "agreement": "The slab's 3 methods with dispersion span 0.30 eV, or 10% of r²SCAN+rVV10's value.", "zero_point_term_to_add_eV": {"r²SCAN+rVV10": -0.03}}, {"quantity": "saddle's energy from the gas", "definition": "The energy of saddle 2 less that of the reactants apart. It's negative where the saddle lies below the gas's level.", "eV": {"r²SCAN+rVV10": 2.66, "CCSD(T) on a cluster": 3.11, "HSE06-D3(BJ)": 2.91, "rev-vdW-DF2": 2.62, "RPBE": 3.58, "ωB97M-V on a cluster": 2.95}, "agreement": "The slab's 3 methods with dispersion agree on the sign, and span 0.29 eV, or 11% of r²SCAN+rVV10's value. RPBE, without dispersion, has the same sign as r²SCAN+rVV10.", "zero_point_term_to_add_eV": {"r²SCAN+rVV10": -0.01}}, {"quantity": "reverse barrier", "definition": "The energy of saddle 2 less that of the path's end. It's the largest such rise on the way back from the path's end.", "eV": {"r²SCAN+rVV10": 1.54, "CCSD(T) on a cluster": 1.9, "HSE06-D3(BJ)": 1.77, "rev-vdW-DF2": 1.52, "RPBE": 2.2, "ωB97M-V on a cluster": 1.8}, "agreement": "The slab's 3 methods with dispersion span 0.25 eV, or 16% of r²SCAN+rVV10's value.", "zero_point_term_to_add_eV": {"r²SCAN+rVV10": -0.01}}, {"quantity": "largest rise", "definition": "Each method's own largest rise from one state to a later one, between the reactants and the products, among the states that it calculated. In r²SCAN+rVV10 it's from the adsorbed complex to saddle 2.", "eV": {"r²SCAN+rVV10": 3.13, "CCSD(T) on a cluster": 3.58, "HSE06-D3(BJ)": 3.38, "rev-vdW-DF2": 3.08, "RPBE": 3.58, "ωB97M-V on a cluster": 3.41}, "agreement": "The slab's 3 methods with dispersion span 0.30 eV, or 10% of r²SCAN+rVV10's value.", "zero_point_term_to_add_eV": {"r²SCAN+rVV10": -0.03}}, {"quantity": "adsorption energy", "definition": "The energy of the adsorbed complex less that of the reactants apart. It's negative where the gas binds, before it reacts. Only places near the reacting sites were searched.", "eV": {"r²SCAN+rVV10": -0.47, "CCSD(T) on a cluster": -0.47, "HSE06-D3(BJ)": -0.48, "rev-vdW-DF2": -0.46, "RPBE": 0.11, "ωB97M-V on a cluster": -0.47}, "agreement": "The slab's 3 methods with dispersion agree on the sign, and span 0.02 eV, or 4% of r²SCAN+rVV10's value. RPBE, without dispersion, has the opposite sign to r²SCAN+rVV10.", "zero_point_term_to_add_eV": {"r²SCAN+rVV10": 0.02}}, {"quantity": "reaction energy", "definition": "The energy of the path's end less that of the reactants apart. It's negative where the step releases energy. The product is the minimum in which this path ends, and may not be the lowest.", "eV": {"r²SCAN+rVV10": 1.12, "CCSD(T) on a cluster": 1.21, "HSE06-D3(BJ)": 1.13, "rev-vdW-DF2": 1.1, "RPBE": 1.38, "ωB97M-V on a cluster": 1.15}, "agreement": "The slab's 3 methods with dispersion agree on the sign, and span 0.03 eV, or 3% of r²SCAN+rVV10's value. RPBE, without dispersion, has the same sign as r²SCAN+rVV10.", "zero_point_term_to_add_eV": {"r²SCAN+rVV10": 0.0}}, {"quantity": "reaction energy to the lowest product found", "definition": "The same equation's energy, to the lowest product of a separate search over sites and conformers, which a learned potential proposed and DFT relaxed. No path to that product was calculated. This case's series take this value. Its route or site: directly. In it Si74 is bonded to F101, F100, O77 and Cl103; O78 is bonded to Si71 and Cl104; Cl103 is bonded to Si74; Cl104 is bonded to O78.", "eV": {"r²SCAN+rVV10": 0.96, "HSE06-D3(BJ)": 0.97, "rev-vdW-DF2": 0.93, "RPBE": 1.28}, "agreement": "The slab's 3 methods with dispersion agree on the sign, and span 0.04 eV, or 4% of r²SCAN+rVV10's value. RPBE, without dispersion, has the same sign as r²SCAN+rVV10."}], "rate_constants": {"about": "log₁₀ of rates in s⁻¹ over one saddle at one site, by harmonic transition-state theory. Each takes its method's energies, and r²SCAN+rVV10's quantum vibrations of the atoms that the zero-point terms cover, with those under 50 cm⁻¹ raised to that. The spread is that of the methods with dispersion. It isn't the whole error, since tunnelling, other paths, anharmonic motion and the other atoms' entropy are left out. None is given where a barrier is too low for the theory, or from a molecule that the method binds by under 3kT. They haven't been checked against measurements, and aren't rates of growth or etching.", "tables": [{"of": "From the gas over saddle 2. It's for a free site and an ideal gas at 1 Torr, and holds while adsorbed molecules mostly desorb again. None is given where they would mostly fill the site.", "rates": [{"celsius": 25, "log10_per_second": {"r²SCAN+rVV10": -43.4, "CCSD(T) on a cluster": -50.9, "HSE06-D3(BJ)": -47.5, "rev-vdW-DF2": -42.6, "RPBE": -58.9, "ωB97M-V on a cluster": -48.1}, "spread_in_decades": 8.3}, {"celsius": 250, "log10_per_second": {"r²SCAN+rVV10": -23.8, "CCSD(T) on a cluster": -28.1, "HSE06-D3(BJ)": -26.2, "rev-vdW-DF2": -23.4, "RPBE": -32.7, "ωB97M-V on a cluster": -26.5}, "spread_in_decades": 4.7}, {"celsius": 600, "log10_per_second": {"r²SCAN+rVV10": -13.2, "CCSD(T) on a cluster": -15.8, "HSE06-D3(BJ)": -14.6, "rev-vdW-DF2": -13.0, "RPBE": -18.5, "ωB97M-V on a cluster": -14.9}, "spread_in_decades": 2.8}]}, {"of": "From the adsorbed complex over saddle 2. The molecule can desorb instead, so this doesn't rank gases by how readily they react.", "rates": [{"celsius": 25, "log10_per_second": {"r²SCAN+rVV10": -40.6, "CCSD(T) on a cluster": -48.1, "HSE06-D3(BJ)": -44.8, "rev-vdW-DF2": -39.7, "RPBE": null, "ωB97M-V on a cluster": -45.3}, "spread_in_decades": 8.4}, {"celsius": 250, "log10_per_second": {"r²SCAN+rVV10": -18.0, "CCSD(T) on a cluster": -22.3, "HSE06-D3(BJ)": -20.4, "rev-vdW-DF2": -17.5, "RPBE": null, "ωB97M-V on a cluster": -20.7}, "spread_in_decades": 4.8}, {"celsius": 600, "log10_per_second": {"r²SCAN+rVV10": -5.9, "CCSD(T) on a cluster": -8.5, "HSE06-D3(BJ)": -7.4, "rev-vdW-DF2": -5.6, "RPBE": null, "ωB97M-V on a cluster": -7.6}, "spread_in_decades": 2.9}]}, {"of": "Backwards from the path's end over saddle 2.", "rates": [{"celsius": 25, "log10_per_second": {"r²SCAN+rVV10": -14.1, "CCSD(T) on a cluster": -20.1, "HSE06-D3(BJ)": -18.1, "rev-vdW-DF2": -13.8, "RPBE": -25.3, "ωB97M-V on a cluster": -18.4}, "spread_in_decades": 6.3}, {"celsius": 250, "log10_per_second": {"r²SCAN+rVV10": -3.0, "CCSD(T) on a cluster": -6.4, "HSE06-D3(BJ)": -5.2, "rev-vdW-DF2": -2.8, "RPBE": -9.3, "ωB97M-V on a cluster": -5.5}, "spread_in_decades": 3.6}, {"celsius": 600, "log10_per_second": {"r²SCAN+rVV10": 2.9, "CCSD(T) on a cluster": 0.9, "HSE06-D3(BJ)": 1.6, "rev-vdW-DF2": 3.0, "RPBE": -0.9, "ωB97M-V on a cluster": 1.5}, "spread_in_decades": 2.1}]}]}, "notes": ["Where two minima follow each other on the path, the saddle between them wasn't located. They can differ in conformation or in bonding.", "CCSD(T) on a cluster gave no energy for saddle 1. A closed shell or a doublet on the cluster can't stand for the slab's spin.", "ωB97M-V on a cluster gave no energy for saddle 1. A closed shell or a doublet on the cluster can't stand for the slab's spin."], "states": {"about": "All of these are r²SCAN+rVV10's, unless a key names another method. An atom's number is its place in the cell, and a bonded neighbour is any atom within about 1.3 times the sum of the covalent radii, which at a saddle can be a mere contact. Energies count from the surface before the step, with any arriving gas far away. An imaginary wavenumber is from DFT's curvature along a direction that the optimiser's model gave, so its size is roughly a lower limit. An atom's moment is that within its Voronoi cell. A slab's gap and edges are those of the whole thin slab at its k-points, surface states and underside included, so they aren't the material's own. Where a molecule has no bound empty level, its LUMO is a state of its box. The dipole is the whole cell's, and is positive where its positive end is on top. Bader's charges are from VASP's smooth valence density, in basins that critic2 found, and in tests lay up to 0.23 e from those of our DFT code (about 6% of Si's, and 10% of H's). ", "in_order": [{"state": "the surface before the step", "is": "a minimum", "lengths_Å": {"Si74–O78": 1.6}, "bonded_neighbours_Å": {"Si74": "F100 1.57, F101 1.58, O78 1.60, O77 1.61", "O78": "Si74 1.60, Si71 1.62"}, "bader_charges_e": {"Si74": 3.27, "O78": -1.63}, "gap_eV": {"r²SCAN+rVV10": 6.33, "HSE06-D3(BJ)": 7.42}, "band_edges_from_the_vacuum_eV": {"r²SCAN+rVV10": {"highest_filled": -8.03, "lowest_empty": -1.7}, "HSE06-D3(BJ)": {"highest_filled": -8.96, "lowest_empty": -1.54}}, "dipole_e_Å": -0.29, "angles_deg": {"Si74–O78–Si71": 152}}, {"state": "the arriving gas", "is": "a molecule of Cl₂", "lengths_Å": {"Cl103–Cl104": 1.99}, "bonded_neighbours_Å": {"Cl103": "Cl104 1.99", "Cl104": "Cl103 1.99"}, "bader_charges_e": {"Cl103": 0.0, "Cl104": 0.0}, "homo_lumo_gap_eV": {"r²SCAN+rVV10": 3.5, "HSE06-D3(BJ)": 4.8}}, {"state": "the adsorbed complex", "is": "a minimum off the path, the lowest that was found with the gas whole, which may lie at another site", "energy_eV": -0.47, "lengths_Å": {"Cl103–Cl104": 2.01, "Cl103–O63": 2.63, "Cl104–H93": 2.55}, "bonded_neighbours_Å": {"O63": "H102 0.98, Si48 1.61", "H93": "O92 0.96", "Cl103": "Cl104 2.01", "Cl104": "Cl103 2.01"}, "bader_charges_e": {"O63": -1.47, "H93": 0.66, "Cl103": 0.05, "Cl104": -0.08, "sum over the atoms from the gas": -0.02}, "gap_eV": {"r²SCAN+rVV10": 3.57, "HSE06-D3(BJ)": 4.88}, "dipole_e_Å": -0.58}, {"state": "the path's start", "is": "a minimum", "energy_eV": -0.33, "lengths_Å": {"Si74–Cl103": 4.16, "O78–Cl104": 3.59, "Cl103–Cl104": 2.0, "Si74–O78": 1.59}}, {"state": "saddle 1", "is": "a saddle", "energy_eV": 1.83, "lengths_Å": {"Si74–Cl103": 3.91, "O78–Cl104": 3.58, "Cl103–Cl104": 3.73, "Si74–O78": 1.59}, "angles_deg": {"Cl104–Cl103–Si74": 76, "O78–Si74–Cl103": 54, "Cl103–Cl104–O78": 53, "Si74–O78–Cl104": 126}, "bonded_neighbours_Å": {"Si74": "F100 1.57, F101 1.57, O78 1.59, O77 1.61", "O78": "Si74 1.59, Si71 1.61", "Cl103": "none", "Cl104": "none"}, "bader_charges_e": {"Si74": 3.28, "O78": -1.63, "Cl103": -0.11, "Cl104": -0.08, "sum over the atoms from the gas": -0.2}, "moments_muB": {"cell": 2.0, "Cl103": 0.85, "Cl104": 0.85, "O92": 0.18}, "gap_eV": {"r²SCAN+rVV10": 1.16, "HSE06-D3(BJ)": 2.28}, "dipole_e_Å": -0.61}, {"state": "intermediate 1", "is": "a minimum", "energy_eV": 1.7, "lengths_Å": {"Si74–Cl103": 3.96, "O78–Cl104": 3.57, "Cl103–Cl104": 4.74, "Si74–O78": 1.6}}, {"state": "intermediate 2", "is": "a minimum", "energy_eV": 2.57, "lengths_Å": {"Si74–Cl103": 3.62, "O78–Cl104": 1.74, "Cl103–Cl104": 4.2, "Si74–O78": 1.75}}, {"state": "saddle 2", "is": "a saddle", "energy_eV": 2.66, "lengths_Å": {"Si74–Cl103": 2.87, "O78–Cl104": 1.76, "Cl103–Cl104": 4.11, "Si74–O78": 1.77}, "angles_deg": {"Cl104–Cl103–Si74": 45, "O78–Si74–Cl103": 69, "Cl103–Cl104–O78": 32, "Si74–O78–Cl104": 111}, "bonded_neighbours_Å": {"Si74": "F100 1.56, F101 1.56, O77 1.59, O78 1.77", "O78": "Cl104 1.76, Si74 1.77, Si71 1.78", "Cl103": "none", "Cl104": "O78 1.76"}, "bader_charges_e": {"Si74": 3.25, "O78": -1.2, "Cl103": -0.68, "Cl104": 0.29, "sum over the atoms from the gas": -0.39}, "gap_eV": {"r²SCAN+rVV10": 1.71, "HSE06-D3(BJ)": 2.76}, "dipole_e_Å": -0.72}, {"state": "the path's end", "is": "a minimum", "energy_eV": 1.12, "lengths_Å": {"Si74–Cl103": 2.02, "O78–Cl104": 1.69, "Cl103–Cl104": 3.81, "Si74–O78": 3.77}, "bonded_neighbours_Å": {"Si74": "F101 1.57, F100 1.57, O77 1.60, Cl103 2.02", "O78": "Si71 1.66, Cl104 1.69", "Cl103": "Si74 2.02", "Cl104": "O78 1.69"}, "bader_charges_e": {"Si74": 3.2, "O78": -1.04, "Cl103": -0.74, "Cl104": 0.21, "sum over the atoms from the gas": -0.53}, "gap_eV": {"r²SCAN+rVV10": 4.11, "HSE06-D3(BJ)": 5.58}, "dipole_e_Å": -0.36}]}, "structures": {"about": "Positions in Å of the reacting groups and the atoms that hold them, with the vacuum along +z. The minima and saddles are r²SCAN+rVV10's. The slab is periodic in its plane, so two bonded atoms may be printed a cell apart.", "the path's start": "Si71 10.72 0.30 14.55; Si74 8.05 0.63 16.13; O77 6.88 0.35 15.06; O78 9.48 0.21 15.59; F100 7.76 -0.14 17.47; F101 8.02 2.17 16.49; Cl103 11.18 -0.83 18.45; Cl104 11.58 -2.27 17.12", "saddle 1": "Si71 10.68 0.27 14.52; Si74 8.02 0.66 16.12; O77 6.84 0.38 15.06; O78 9.42 0.19 15.51; F100 7.76 -0.09 17.46; F101 8.04 2.20 16.45; Cl103 11.55 1.50 17.59; Cl104 11.66 -2.18 16.98", "saddle 2": "Si71 10.89 0.30 14.47; Si74 8.07 0.89 16.07; O77 7.12 0.03 15.12; O78 9.61 0.09 15.69; F100 7.90 0.57 17.58; F101 7.61 2.34 15.75; Cl103 10.29 2.61 16.66; Cl104 9.73 -1.46 16.50", "the path's end": "Si71 10.83 0.33 14.52; Si74 5.99 1.45 16.19; O77 6.60 0.55 15.01; O78 9.57 0.42 15.59; F100 5.21 0.56 17.23; F101 4.99 2.52 15.63; Cl103 7.45 2.40 17.21; Cl104 9.73 -0.63 16.91"}, "notes_on_the_results": {"doubts": ["Intermediate 2 lies 0.88 eV above intermediate 1. No path up to it was converged, so a higher saddle may lie there.", "Another proposed path, which might be lower, came to nothing in DFT. A self-consistent calculation didn't converge.", "The total spin changes between the path's start and saddle 1. The crossing between the spin states wasn't calculated, and may lie higher or slow the step.", "The total spin changes between intermediate 1 and intermediate 2. The crossing between the spin states wasn't calculated, and may lie higher or slow the step."]}, "run_times": ["search for the lowest product with the learned potential PET-MAD and D3(BJ), 3 runs (102 to 104 atoms): 337 to 700 s each on 16 vCPUs (AMD EPYC, Intel Xeon).", "relaxations with the learned potential PET-MAD and D3(BJ) (102 atoms): 377 s on 8 vCPUs (AMD EPYC).", "search for the step's paths with the learned potential PET-MAD and D3(BJ) (104 atoms): 2,421 s on 16 vCPUs (Intel Xeon).", "starts for a second search with the learned potential PET-MAD and D3(BJ) (104 atoms): 402 s on 8 vCPUs (AMD EPYC).", "searches for saddles and their ends with a learned potential, and not DFT (104 atoms): 227 s on one shared H100.", "single points on a second search's paths with the learned potential PET-MAD and D3(BJ) (104 atoms): 105 s on 4 vCPUs (AMD EPYC).", "first guesses at the step's saddles with the learned potential PET-MAD and D3(BJ) (104 atoms): 287 s on 16 vCPUs (Intel Xeon).", "relaxations with a learned potential, and not DFT (104 atoms): 54 s on one shared H100.", "checks of the proposed structures with the learned potential PET-MAD and D3(BJ) (104 atoms): 28 s on 8 vCPUs (Intel Xeon).", "single points of a molecule or a capped cluster in HSE06-D3(BJ), ωB97M-V, r²SCAN+rVV10, in a triple-zeta basis, in PySCF, 5 runs (2 to 12 atoms): 11 to 100 s each on 8 vCPUs (AMD EPYC, Intel Xeon).", "CCSD(T) of a molecule or a capped cluster in a triple-zeta basis, with MP2 in a quadruple-zeta one, in PySCF, 2 runs (2 to 10 atoms): 8 to 90 s each on 8 vCPUs (AMD EPYC, Intel Xeon).", "CCSD(T) of a molecule or a capped cluster in a triple-zeta basis, with MP2 in a quadruple-zeta one, in PySCF, 3 runs (12 atoms): 240 to 397 s each on 16 vCPUs (AMD EPYC)."]}